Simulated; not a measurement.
{"title": "Diffusion of Ru through Ti₂N, by Ti vacancies", "series": ["Guests in Ti₂N, on the Ti site", "Ru in conducting nitrides, on a metal's site"], "method": "Plane-wave PAW DFT in our DFT code, in a neutral periodic cell of the ideal crystal, of fixed size, at 0 K, with no zero-point energy or spin–orbit coupling. The learned potential PET-MAD-S 1.6 proposed starting structures, and gives none of the values. r²SCAN relaxed them with quicker settings: a 2×2×2 k-mesh, a smearing of 0.2 eV, coarser grids, larger cores for a host's late metals, and plane waves that fade out around 390 eV. r²SCAN's energies are single points at those structures, on a 6×6×6 mesh (interpolated from a coarser one) with that cutoff at 510 eV and a search for lower electronic and magnetic states, and are extrapolated from a smearing of 0.1 eV to none. PBEsol, RPBE and optB86b-vdW gave single points on the coarse mesh, with spin only where r²SCAN has moments and with those structures stretched to each one's own lattice, and take r²SCAN's correction for the mesh. ", "search": "The potential found 15 forms and tried 61 paths between them. r²SCAN then made 13 relaxations, screened the saddles that could matter by single points, and made 4 climbing-image elastic bands, from bent starts. No saddle's vibrations were calculated. The search allows one vacancy, within 5.2 Å of the guest, and at most one host atom on a wrong site, so it leaves out clusters of vacancies. This is diffusion through the perfect lattice, while in a real film grain boundaries are often much faster.", "definitions": "The migration barrier is the highest saddle of the lowest path found on which the guest can travel without end, over the defect's lowest form. The pair has to travel as a whole, so the vacancy must also get round the guest, or leave it and come back. A binding energy is positive where the two attract. The activation energies are the highest saddle over the lone guest on its site, with and without the cost of making the vacancy, and hold at low temperature while few guests are paired. But where a vacancy costs less than the binding energy, most guests on these sites are paired in equilibrium, so the one with equilibrium vacancies counts from the pair, and equals the migration barrier. Clusters aren't allowed for. A guest that prefers another sort of site has to pay that difference too. A removed host atom goes to a reservoir at either of two limits. Each is where the host meets that pure element (hexagonal close-packed Ti; N₂ gas) or, if that comes first, where the other element's vacancies cost nothing. Each method has its own limits, which are named as in r²SCAN. These are outer bounds, which ignore antisites, the host's other compounds and any that the guest would form. A relaxation volume is by how much the defect would swell the crystal at a fixed shape (which the bulk modulus also assumes), and directions are on the conventional cell's three axes.", "known_errors": "Against measurements, the main method's activation energies with equilibrium vacancies, taken at a pure element's chemical potential or midway between the two and not at these records' narrower limits, were 51% off on average (2.25 eV, and at worst 101% too high, for Mo in MoSi₂) for 10 cases in TiC, ZrC, NbC, NiAl, MoSi₂, TiSi₂, CoSi₂ and TiN, and 9 were too high. That misses our mark for the values. The other functionals erred alike. The cell's size and the search's limits explain a part. The rest, which wasn't tested, is probably that real samples are off stoichiometry, and diffuse by clusters of defects or along boundaries. So diffusion in a real film may be many decades faster. The barrier wasn't checked apart from the other terms. In tests, a final mesh 1.6 times as dense moved 9 barriers by 0.01 eV on average (0.4% of their size, and 0.03 eV at most), and 21 vacancies' formation energies by 0.03 eV on average (1.4% of their size, and 0.13 eV at most). Cells of twice the size moved 14 barriers by 0.09 eV on average (3.0% of their size, and 0.39 eV at most), and 12 vacancies' formation energies by 0.07 eV on average (2.3% of their size, and 0.29 eV at most). VASP in our DFT code's place moved 7 barriers by 0.01 eV on average (0.3% of their size, and 0.02 eV at most), and 4 vacancies' formation energies by 0.01 eV on average (0.3% of their size, and 0.02 eV at most). The search can miss a lower path or form. Of 53 routes that a test searched again, twice as hard and with other potentials, 4 ended with a saddle or a resting form over 0.1 eV lower, and 2 with one that much higher, by up to 23% of the barrier. Binding energies are less sure in proportion. The denser mesh moved 7 of them by 0.03 eV on average (9% of their size, and 0.06 eV at most), and the larger cells moved 10 by 0.04 eV (10%, and 0.14 eV at most).", "host": {"name": "Ti₂N", "structure": "anti-rutile", "space_group": "P4_2/mnm (136)", "r²SCAN lattice constants, Å": [4.935, 4.935, 3.023], "r²SCAN bulk modulus, GPa": 217, "supercell": "96 sites, at least 11.57 Å from their images", "formation energy, eV per atom": {"r²SCAN": -1.47, "PBEsol": -1.47, "RPBE": -1.18, "optB86b-vdW": -1.45}, "r²SCAN chemical potentials, in eV from the pure elements'": {"Ti-rich": {"Ti": 0.0, "N": -4.4}, "N-rich": {"Ti": -2.2, "N": 0.0}}}, "values": {"migration barrier, eV": {"r²SCAN": 2.78, "PBEsol": 2.92, "RPBE": 2.6, "optB86b-vdW": 2.72}, "vacancy's formation energy, eV": {"against pure Ti": {"r²SCAN": 3.86, "PBEsol": 4.1, "RPBE": 3.46, "optB86b-vdW": 3.94}, "Ti-rich": {"r²SCAN": 3.86, "PBEsol": 4.1, "RPBE": 3.46, "optB86b-vdW": 3.94}, "N-rich": {"r²SCAN": 1.66, "PBEsol": 1.89, "RPBE": 1.69, "optB86b-vdW": 1.76}}, "activation energy with equilibrium vacancies, eV": {"Ti-rich": {"r²SCAN": 6.16, "PBEsol": 6.55, "RPBE": 5.62, "optB86b-vdW": 6.22}, "N-rich": {"r²SCAN": 3.95, "PBEsol": 4.34, "RPBE": 3.85, "optB86b-vdW": 4.04}}, "binding energy of the lowest pair, eV": {"r²SCAN": 0.48, "PBEsol": 0.46, "RPBE": 0.44, "optB86b-vdW": 0.45}, "activation energy at a fixed concentration of vacancies, eV": {"r²SCAN": 2.3, "PBEsol": 2.45, "RPBE": 2.16, "optB86b-vdW": 2.28}, "r²SCAN binding energy of a pair 4.94 Å apart, partly with the quicker settings, eV": 0.11, "the path's highest hop that moves the guest": {"in which": "the guest moves 2.97 Å", "its top over the lowest pair, eV": {"r²SCAN": 2.78, "PBEsol": 2.92, "RPBE": 2.6, "optB86b-vdW": 2.72}}, "directions": "That barrier is for travel in all three dimensions.", "agreement": "r²SCAN, PBEsol, RPBE and optB86b-vdW put the migration barrier from 2.60 to 2.92 eV, a spread of 12% of r²SCAN's value."}, "rates": {"about": "Each is log₁₀ of a rate in s⁻¹, as ν exp(−E/kT) with that functional's energy. ν is 3.6 THz, the frequency in a sine-shaped well of the limiting hop's r²SCAN height, length and mass. That leaves out the entropy and the number of equivalent hops, which can add two or more decades, and an error of 0.1 eV is 0.75 decades at 400 °C.", "one pair's passages over the highest saddle": {"100 °C": {"r²SCAN": -24.9, "PBEsol": -26.8, "RPBE": -22.5, "optB86b-vdW": -24.2}, "400 °C": {"r²SCAN": -8.2, "PBEsol": -9.3, "RPBE": -6.9, "optB86b-vdW": -7.8}, "800 °C": {"r²SCAN": -0.5, "PBEsol": -1.1, "RPBE": 0.4, "optB86b-vdW": -0.2}}}, "the lowest form, in r²SCAN": {"form": "The guest is on a site of Ti, 0.07 Å from its centre. Empty site: Ti (3.1 Å from the guest).", "guest's nearest atoms' distances, Å": {"N": [2.04, 2.11, 2.18]}, "guest's moment, μB": 0.0, "relaxation volume, Å³": -5.2, "atoms around the guest (x y z from it, Å)": "N -1.44 -1.44 -0.11; N 1.07 1.07 1.48; N 1.09 1.09 -1.54; Ti 2.01 2.00 -0.03; Ti -2.42 -0.42 1.43; Ti -0.42 -2.42 1.43; Ti -0.36 -2.33 -1.62; Ti -2.33 -0.36 -1.62; Ti -0.48 2.39 -1.57; Ti -0.46 2.47 1.45; Ti 2.39 -0.48 -1.57; Ti 2.47 -0.46 1.45; Ti 0.02 0.02 2.97"}, "the highest saddle, in r²SCAN": {"on a hop in which": "the guest moves 2.97 Å", "guest's nearest atoms' distances, Å": {"N": [2.08, 2.44], "Ti": [2.51, 2.52, 2.61, 2.68]}, "guest's moment, μB": 0.64, "relaxation volume, Å³": -1.5, "atoms around the guest (x y z from it, Å)": "N -1.87 -0.12 0.90; N 0.68 2.24 -0.70; Ti 2.25 0.89 -0.68; Ti 1.73 -1.65 0.78; Ti -0.27 1.26 -2.27; Ti -0.73 -1.14 2.32; N -1.76 -0.17 -2.22; N 0.71 -2.69 -0.72; Ti -2.67 0.84 -0.66; Ti 1.65 -1.58 -2.13; Ti 2.10 0.83 2.28; N 3.22 -0.18 0.82; N 0.72 2.34 2.39"}, "path": {"about": "Energies here are r²SCAN's with the quicker settings, over form A, which is the lowest with the final ones. These hops can be repeated without end, and each round advances the guest by 2.47 Å along [1 0 0] on average.", "forms": {"A": {"energy, eV": 0.0, "form": "The guest is on a site of Ti, 0.07 Å from its centre. Empty site: Ti (3.1 Å from the guest)."}, "B": {"energy, eV": 0.26, "form": "The guest is on a site of Ti, 0.08 Å from its centre. Empty site: Ti (3.0 Å from the guest)."}, "C": {"energy, eV": 0.27, "form": "The guest is on a site of Ti, 0.13 Å from its centre. Empty site: Ti (2.9 Å from the guest)."}}, "hops": [{"from": "A", "to": "B", "in which": "an atom of Ti moves 2.78 Å", "top, eV": 2.27}, {"from": "B", "to": "C", "in which": "the guest moves 2.97 Å", "top, eV": 2.69}, {"from": "C", "to": "A", "in which": "an atom of Ti moves 2.74 Å", "top, eV": 2.14}]}, "run_times": ["r²SCAN relaxation of the perfect supercell, in our DFT code (96 atoms): 59 s on 16 vCPUs (AMD EPYC).", "r²SCAN single points at the full cutoff, on the fine mesh with a search for lower electronic states, and on the coarse mesh, in our DFT code, 6 runs (95 to 96 atoms): 547 to 1,086 s each on 16 vCPUs (AMD EPYC, Intel Xeon).", "single points in PBEsol, RPBE, optB86b-vdW, in our DFT code, 4 runs (95 to 96 atoms): 85 to 1,543 s each on 8 vCPUs (AMD EPYC).", "relaxations of a reference crystal or molecule in each functional, in our DFT code, 8 runs (2 to 6 atoms): 7 to 43 s each on 8 vCPUs (AMD EPYC).", "a search for forms and paths with the learned potential PET-MAD-S 1.6, which only proposes structures (95 atoms): 750 s on 8 vCPUs (AMD EPYC).", "a stretch of the search for the lowest path, which is many r²SCAN relaxations and elastic bands, in our DFT code, 2 runs (95 atoms): 1,416 to 3,064 s each on 16 vCPUs (AMD EPYC).", "single points in HSE06, in our DFT code (95 atoms): 118 s on one H200.", "a search for single sites' forms with the learned potential PET-MAD-S 1.6, which only proposes structures, 2 runs (95 to 96 atoms): 100 to 418 s each on 4 vCPUs (AMD EPYC).", "r²SCAN relaxations of one site, in our DFT code, 2 runs (95 to 96 atoms): 153 to 261 s each on 8 vCPUs (AMD EPYC)."]}